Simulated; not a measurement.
{"formula": "Sr8Ga3N8", "space_group": "C2/m", "property": "relaxed structure and formation energy", "method": {"name": "r²SCAN", "program": "dft", "known_error": "On compounds other than oxides and halides in our tests, it missed measured formation enthalpies by 0.06 eV per atom and volumes by 1.6% on average. Its competing phases and elements may have used any of our builds. Put on one zero, their energies agreed within 0.13 meV per atom in nine of ten, but about one magnetic run in fifty ended in another state."}, "notes": ["A learned potential took the relaxation's first steps, and DFT finished it. No distortion of lower symmetry was looked for, except any that an order of spins or orbitals brings, so the crystal may be unstable against one.", "The hull is built from a list of measured and predicted phases of these elements, in the same method. Most of those were relaxed by a learned potential and then loosely by DFT, which in a few left the potential's cell as it was.", "The states at the Fermi level are averaged over about 0.1 eV.", "A label such as Sr1 counts that element's sites, in the structure's order.", "The formation energy is relative to fcc Sr (ferromagnetic in r²SCAN, unlike the real metal; the moments lower that metal by about 8 meV per Sr atom), α-Ga and N₂ molecules.", "Our list of phases has no other structure of this formula, so none was compared.", "r²SCAN can give a metal moments that are too large, or that the real one lacks, and can choose the wrong order."], "caution": "Some of these results are doubtful; see the notes after them.", "values": {"formation_energy_eV_per_atom": -0.76, "energy_above_hull_meV_per_atom": 40, "cohesive_energy_eV_per_atom": 3.98, "band_gap_eV": 0.0, "states_at_fermi_level_per_eV_per_atom": 0.08, "unenhanced_sommerfeld_coefficient_mJ_per_K2_per_mol_of_atoms": 0.19, "density_g_per_cm3": 4.58, "volume_Å3_per_atom": 19.49, "magnetic_order": "ferromagnetic", "kind_of_order_is_decided_in_this_method": false, "net_moment_μB_per_formula_unit": 0.78, "dimensions_of_bonding": 3, "is_polar": false, "nearest_neighbours_Å": {"Ga–N": 1.8, "Sr–N": 2.54}, "neighbours": {"Sr1": "5 N (4 at 2.54 to 2.70 and 1 at 3.25 Å) [distorted SrN₅ square pyramid]", "Sr2, Sr3 and Sr4": "5 N at 2.56 to 2.76 Å", "Ga1": "2 N at 1.80 Å (180° apart)", "Ga2": "3 N (1 at 1.89, 1 at 1.91 and 1 at 1.92 Å) [GaN₃ trigonal plane]", "N1": "1 Ga at 1.80 Å and 5 Sr (4 at 2.54 to 2.76 and 1 at 3.25 Å)", "N2, N3 and N4": "1 Ga at 1.89 to 1.92 Å and 5 Sr at 2.56 to 2.76 Å"}, "shortest_distances_of_other_pairs_Å": {"Sr–Ga": 2.96, "Sr–Sr": 3.59}, "lowest_mixture_of_other_formulas": [{"formula": "Sr3GaN3", "space_group": "P6_3/m", "share_of_atoms": 0.921, "formation_energy_eV_per_atom": -0.805, "structure_is_from": "the Materials Project"}, {"formula": "Sr3Ga2N4", "space_group": "Pnna", "share_of_atoms": 0.059, "formation_energy_eV_per_atom": -0.791, "structure_is_from": "the Materials Project"}, {"formula": "SrGa2", "space_group": "P6/mmm", "share_of_atoms": 0.02, "formation_energy_eV_per_atom": -0.602, "structure_is_from": "the Materials Project"}], "energy_above_that_mixture_meV_per_atom": 40}, "structure": {"cell": {"a": 18.931, "b": 5.345, "c": 7.645, "beta": 106.79}, "sites": [["Sr", "4i", 0.097, 0, 0.4504], ["Sr", "4i", 0.1748, 0, 0.9849], ["Sr", "4i", 0.3045, 0, 0.6876], ["Sr", "4i", 0.4646, 0, 0.2459], ["Ga", "2a", 0, 0, 0], ["Ga", "4i", 0.3108, 0, 0.2975], ["N", "4i", 0.027, 0, 0.7921], ["N", "4i", 0.2146, 0, 0.3347], ["N", "4i", 0.3205, 0, 0.0586], ["N", "4i", 0.3976, 0, 0.5015]], "relaxed_in": "r²SCAN", "before_relaxation": {"source": "a calculated one from the Alexandria database", "space_group": "C2/m", "cell": {"a": 19.107, "b": 5.377, "c": 7.726, "beta": 106.92}, "sites": [["Sr", "4i", 0.0973, 0, 0.4463], ["Sr", "4i", 0.1749, 0, 0.9845], ["Sr", "4i", 0.3042, 0, 0.6866], ["Sr", "4i", 0.4638, 0, 0.2468], ["Ga", "2a", 0, 0, 0], ["Ga", "4i", 0.3108, 0, 0.2974], ["N", "4i", 0.0268, 0, 0.793], ["N", "4i", 0.2143, 0, 0.3337], ["N", "4i", 0.3208, 0, 0.0587], ["N", "4i", 0.3977, 0, 0.5024]]}}, "notes_on_the_results": {"notes": ["Through its 5 N, Sr1 shares edges with 7 Sr, and corners with 6 Sr (Sr–N–Sr 81 to 166°) and 5 Ga. Through their 5 N, Sr2 and Sr3 each share edges with 6 Sr and 1 Ga, and corners with 8 Sr (Sr–N–Sr 81 to 166°) and 3 Ga. Through its 5 N, Sr4 shares edges with 7 Sr and 1 Ga, and corners with 6 Sr (Sr–N–Sr 106 to 166°) and 3 Ga. Through its 2 N, Ga1 shares corners with 10 Sr. Through its 3 N, Ga2 shares edges with 3 Sr, and corners with 9 Sr.", "The relaxed crystal is itself among the listed phases, one from Alexandria.", "The magnetic order is undecided, since no order with opposed spins was tried.", "Its electrons could fill whole bands, but these overlap the next by at least 0.73 eV."]}, "run_times": {"relaxation_and_ground_state": ["The learned potential PET-MAD, first guess at the structure, which DFT may not use (19 atoms): 10 s on 4 vCPUs (Intel Xeon).", "r²SCAN single point, 6 runs (19 atoms): from 15 s (120 k-points, light settings) to 87 s (240 k-points, spin-polarised) on 4 vCPUs, summing to 3.8 min.", "r²SCAN relaxation (19 atoms, 135 k-points, spin-polarised, 6 steps): 4 s on one H100 GPU.", "r²SCAN relaxation (19 atoms, 135 k-points, 5 steps): 15 s on 16 vCPUs (AMD EPYC).", "r²SCAN single point with band energies (19 atoms, 240 k-points, bands at 193 k-points, spin-polarised): 31 s on 16 vCPUs (AMD EPYC).", "r²SCAN single point with band energies, 2 runs (19 atoms, 240 k-points, spin-polarised): 4 s (bands at 38 k-points) and 4 s (bands at 45 k-points) on one H100 GPU.", "Together these used 28 vCPU-minutes and 12 s of an H100."]}}